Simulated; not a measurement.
{"formula": "Bi2Ti4O11", "space_group": "C2/c", "property": "point defect", "of": {"defect": "interstitial Ti"}, "method": {"name": "r²SCAN supercell at one k-point, searched from several starting structures in PBEsol, relaxed in VASP, given its energies by single points in our DFT code, corrected for its size, and set against HSE06's band edges", "program": "VASP 6.6.1 for the supercells' structures, with our DFT code for their energies, our DFT code for the band edges and the permittivity, and pydefect 0.10.1 for the correction", "known_error": "This sort of defect wasn't checked systematically, but donors' levels deeper than 0.1 eV were 0.4 eV from measured ones on average, and anion vacancies' 0.6 eV; formation energies were 0.5 eV off for Schottky and Frenkel pairs, nearly all in halides, and a like calculation of neutral oxygen vacancies was 0.8 eV off. All those tests but the oxygen vacancies' had VASP's energies for the supercells, and not our DFT code's. The cells weren't relaxed again in our DFT code, which would usually change the energies only slightly. A capture's relaxation and emission peak are more sensitive to that."}, "notes": ["Charges from +4 to 0 were calculated, in a supercell of 102 atoms whose images lie 9.3 Å apart. There, at one mean-value k-point, away from Γ, VASP relaxed 15 defect structures with PBEsol, and then, with r²SCAN, the best at each charge that the defect held. A relaxation stops, often at its first step in the second functional, once it is predicted to gain under 4 meV more in the first or 8 meV in the second, and that gain is counted. One that runs out of steps may have up to 50 meV left. The size correction (after Kumagai and Oba) uses a static permittivity of 28 to 72 by axis.", "Each charge's spin was chosen at a k-point that splits degenerate levels, and in PBEsol unless another came close there, so a higher one may be the true one. Only its likeliest places were calculated, so a lower one may have been missed. Only the nearest neighbours are listed, so longer bonds may be left out. In such a compound of Bi and Ti, HSE06's gap may be too wide as well as too narrow, and the levels' depths err with it. The edges' error also passes into the formation energies of charged states, and of those with a shallow or localised carrier."], "caution": "Some of these results are doubtful; see the notes after them.", "values": {"host_band_gap_eV": 3.6, "stable_charges": [4, 0], "further_charges_may_be_stable": true, "transition_levels": [{"charges": "+4/0", "above_valence_band_eV": 3.2, "below_conduction_band_eV": 0.39}], "formation_energy_with_fermi_level_at_valence_band_top_eV": {"+4": -7.35, "+2": -0.39, "+1": 2.52, "0": 5.47}, "formation_energy_with_fermi_level_in_mid_gap_eV": -0.16, "growth_for_these_energies": {"favours_the_defect": "most", "chemical_potentials_from_elements_at_0_K_eV": {"Ti": -5.4}, "in_equilibrium_with": ["elemental Bi", "solid TiO₂ from the Materials Project"]}, "opposite_growth": {"chemical_potentials_from_elements_at_0_K_eV": {"Ti": -7.81}, "in_equilibrium_with": ["O₂ gas at 1000 K and 1 bar", "solid Bi₄Ti₃O₁₂ from the Materials Project"], "adds_to_formation_energy_eV": 2.42}, "capture_of_a_carrier": {"charge_before": 0, "captures": "hole", "zero_phonon_line_eV": 2.94, "relaxation_energy_eV": 0.52, "mean_phonon_energy_meV": 73, "huang_rhys_factor": null, "classical_barrier_to_nonradiative_capture_eV": null, "emission_peak_if_radiative_eV": 2.43, "emission_width_at_300_K_eV": 0.49}}, "structure": {"cell": {"a": 14.673, "b": 3.805, "c": 15, "beta": 93.01}, "sites": [["Bi", "8f", 0.1788, 0.1717, 0.3197], ["Ti", "8f", 0.0522, 0.2508, 0.6403], ["Ti", "8f", 0.1464, 0.26, 0.0171], ["O", "4e", 0, 0.7718, 0.25], ["O", "8f", 0.054, 0.2496, 0.9254], ["O", "8f", 0.0786, 0.2519, 0.1285], ["O", "8f", 0.1376, 0.2469, 0.5345], ["O", "8f", 0.1839, 0.259, 0.7228], ["O", "8f", 0.2308, 0.2335, 0.9171]], "relaxed_in": "r²SCAN", "starting_structure": "a measured one from the Crystallography Open Database"}, "ground_state": {"method": "r²SCAN", "program": "our DFT code", "energy_above_hull_meV_per_atom": 0, "magnetic_order": "none"}, "notes_on_the_results": {"notes": ["Aligned by the mean electrostatic potential, HSE06's valence-band top lies 0.57 eV below r²SCAN's, and its conduction-band bottom 0.48 eV above r²SCAN's, whose gap is 2.54 eV with the supercell's settings. These values leave out spin–orbit coupling, which hardly changes the ground state's gap. Unless it is said below, a deep level stays put while those edges move, so its depth changes by that edge's shift.", "The formation energies and levels are from single points in our DFT code with r²SCAN, at the same k-point, on the structures that VASP relaxed: the perfect cell's and the defect's at charges of +4, +3, +2, +1 and 0, and also as the trapped electron distorts it. The elements' energies are our DFT code's too, as the chemical potentials are. The structures, the spins, the orbitals that decide which states count and the relaxation that follows a capture are VASP's. So are r²SCAN's own gap and band edges above, and the energy by which the perfect crystal traps a carrier, which therefore compares only roughly with the energies here.", "The level (+4/0) takes more than one electron at once (negative U), and there the charge +3 lies 0.18 eV higher with its electron self-trapped (and its self-interaction taken out), +2 lies 0.55 eV higher and +1 lies 0.26 eV higher.", "At a charge of +4, it has 5 O at 1.80 to 2.18 Å, and 2 Bi atoms have moved 0.9 to 1.1 Å away from it. At a charge of 0, it has 4 O at 2.00 to 2.03 Å.", "From its element at 0 K, whatever else that would form, it costs 5.40 eV less.", "At a charge of 0 the defect can capture a hole from the valence-band top, which frees 2.94 eV. The atoms then move, by 2.5 amu^½ Å in mass-weighted distance, and give 0.52 eV to phonons, so the emission peaks at 2.43 eV. Of that relaxation, 0.21 eV is the correction for the cell's size, mostly for the ions' polarisation beyond it. The motion and its forces are only those within the cell. By the forces that set off that motion, the phonons' mean energy is 73 meV. That makes the band 0.46 eV wide at half its height in the cold, and 0.49 eV at 300 K. The classical barrier to capture and the Huang–Rhys factor are too sensitive to the small forces that were left on the initial structure to be given. Any error in HSE06's gap passes into these energies. This capture is at the level (+1/0), 2.94 eV above the valence-band top and 0.65 eV below the conduction-band bottom. That isn't among the levels above, since the state at a charge of +1 misses being stable by 0.26 eV where it comes nearest. In that state, with one unpaired electron and 86% of the atoms' spin on five Ti, it has 4 O at 1.95 to 1.99 Å. Stiff modes rule the phonons' mean energy, so a Huang–Rhys factor made from it would be a lower bound. This isn't the light of a transition within Ti's own d or f shells, which wasn't calculated. The hole is taken from its band's edge, though by this method it first traps itself in this crystal, by perhaps 0.21 eV, which would lower the zero-phonon line by as much. In our tests in GaN, this method's emission peaks were 0.15 to 0.9 eV too low.", "Where Ti has a partly filled d or f shell, its levels are less sure, since r²SCAN misplaces such a shell. No run was made at a negative charge, since the search stops where PBEsol shows no level of the defect's own for more electrons, so such a state isn't ruled out.", "With the Fermi level at the valence-band top, the formation energy is −3.97 eV at a charge of +3. By these runs that charge is never stable.", "O₂ is taken as no richer than at 1000 K and 1 bar, and all else is at 0 K. With the Fermi level less than 1.84 eV above the valence-band top its energy is below zero, so it would form until it had pushed the Fermi level back.", "The remaining notes are on the crystal's structure and ground state.", "Without spin–orbit coupling, a wide gap in r²SCAN of an oxide of Bi is typically within about 10% of the measured edge of absorption."]}, "run_times": {"this_property": ["Our DFT code, r²SCAN single point (34 atoms, 24 k-points): 19 s on 4 vCPUs (AMD EPYC).", "Our DFT code, HSE06 single point with band energies (34 atoms, 24 k-points, bands at 3 k-points): 5.1 min on 16 vCPUs (AMD EPYC).", "Our DFT code, r²SCAN single point with band energies (34 atoms, 54 k-points, bands at 4 k-points): 12 s on 16 vCPUs (AMD EPYC).", "Our DFT code, r²SCAN DFPT Γ-point phonons, permittivity and Born charges with their ground state (34 atoms, 48 k-points, further k-points of its own for the field's response): 2.9 min on 16 vCPUs (AMD EPYC).", "Our DFT code, r²SCAN DFPT Γ-point phonons with their ground state (34 atoms, 150 k-points): 6.1 min on 16 vCPUs (AMD EPYC).", "pydefect, finite-size charge corrections, 28 runs: 2 to 11 s each on 4 vCPUs, summing to 99 s.", "Our DFT code, r²SCAN single point, 7 runs (1 k-point): from 49 s (103 atoms, charged cell) to 2.7 min (103 atoms, spin-polarised, charged cell) on 4 vCPUs (Intel Xeon), summing to 11 min.", "Our DFT code, r²SCAN single point with band energies (34 atoms, 54 k-points, bands at 13 k-points): 73 s on 4 vCPUs (Intel Xeon).", "Its runs, timed or not, include those on the perfect crystal, and any on an element, but not those behind its hull of competing phases."]}}